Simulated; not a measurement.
{"formula": "Fe2ZnC", "space_group": "R3m", "property": "plasma frequency and Fermi velocity", "method": {"name": "r²SCAN", "program": "The DFT code and BoltzTraP2 26.3.1", "known_error": "In our tests on 28 metals, its plasma frequencies missed the measured ones by 13% in the median and were mostly too high, most of all in the magnets Fe and FeSn, at 1.7 and 2.6 times the measured."}, "notes": ["BoltzTraP2 interpolated the bands from 564 irreducible k-points. The sums over the Fermi surface are at 300 K, without spin–orbit coupling. The plasma frequency is Drude's, unscreened. All electrons are taken to have one mean free path λ, which isn't calculated. Correlations that make electrons heavier are left out.", "These are the figures of the magnetic order that is given, and can change much with that order.", "The remaining notes are on the crystal's structure and ground state.", "r²SCAN puts the magnetic metals Cr, Fe and Co too low in energy beside many of their compounds, so one that has been made can seem unstable, most of all where that element is among its competing phases.", "r²SCAN can give a metal moments that are too large, or that the real one lacks, and can choose the wrong order."], "structure": {"cell": {"a": 2.78, "c": 18.79}, "sites": [["Fe", "3a", 0, 0, 0], ["Fe", "3a", 0, 0, 0.2223], ["Zn", "3a", 0, 0, 0.4443], ["C", "3a", 0, 0, 0.6113]], "relaxed_in": "r²SCAN", "starting_structure": "a calculated one from the Alexandria database"}, "values": {"plasma_frequency_eV": 4.11, "rms_fermi_velocity_1e5_m_per_s": 4.67, "resistivity_times_mean_free_path_1e-16_ohm_m2": 15.2, "lowest_plasma_frequency_eV": 3.81, "highest_plasma_frequency_eV": 4.66, "resistivity_times_mean_free_path_along_best_axis_1e-16_ohm_m2": 14.4, "resistivity_times_mean_free_path_along_worst_axis_1e-16_ohm_m2": 17.1, "spin_polarisation_of_current_percent": 49}, "ground_state": {"method": "r²SCAN", "program": "dft", "energy_above_hull_meV_per_atom": 179, "magnetic_order": "ferromagnetic"}, "notes_on_the_results": {"notes": ["The plasma frequency is 3.81 eV in the ab plane and 4.66 along c, with a root mean square of 4.11.", "The resistivity times λ is 14.4 × 10⁻¹⁶ Ω m² in the ab plane and 17.1 along c, with a harmonic mean of 15.2.", "The mean plasma frequency is 3.54 eV for the majority spin and 2.08 eV for the minority spin, which add in squares. In these sums the two spins have 0.14 and 0.17 states per eV and atom, with root-mean-square velocities of 5.97 and 3.21 × 10⁵ m/s. With one relaxation time, the current's spin polarisation is 49%, in favour of the majority spin."]}, "run_times": {"this_property": ["r²SCAN single point with band energies, 3 runs (4 atoms, 6,400 k-points, spin-polarised): from 17 s (bands at 264 k-points) to 22 s (bands at 564 k-points) on 16 vCPUs (AMD EPYC), summing to 56 s.", "BoltzTraP2, band interpolation and Boltzmann transport, 2 runs (4 atoms, 5 bands): 12 s (264 irreducible k-points) and 12 s (564 irreducible k-points) on 4 vCPUs (AMD EPYC).", "Together these used 17 vCPU-minutes."]}}